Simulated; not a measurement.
{"formula": "Sc2Ru4Al3", "space_group": "P-3m1", "property": "plasma frequency and Fermi velocity", "method": {"name": "r²SCAN", "program": "The DFT code and BoltzTraP2 26.3.1", "known_error": "In our tests on 28 metals, its plasma frequencies missed the measured ones by 13% in the median and were mostly too high, most of all in the magnets Fe and FeSn, at 1.7 and 2.6 times the measured."}, "notes": ["BoltzTraP2 interpolated the bands from 3042 irreducible k-points. The sums over the Fermi surface are at 300 K, without spin–orbit coupling. The plasma frequency is Drude's, unscreened. All electrons are taken to have one mean free path λ, which isn't calculated. Correlations that make electrons heavier are left out."], "structure": {"cell": {"a": 4.37, "c": 8.19}, "sites": [["Sc", "2d", "1/3", "2/3", 0.2136], ["Ru", "2c", 0, 0, 0.3501], ["Ru", "2d", "1/3", "2/3", 0.8916], ["Al", "1a", 0, 0, 0], ["Al", "2d", "1/3", "2/3", 0.58]], "relaxed_in": "r²SCAN", "starting_structure": "a calculated one from the Alexandria database"}, "values": {"plasma_frequency_eV": 2.75, "rms_fermi_velocity_1e5_m_per_s": 3.16, "resistivity_times_mean_free_path_1e-16_ohm_m2": 22.6, "lowest_plasma_frequency_eV": 2.74, "highest_plasma_frequency_eV": 2.76, "resistivity_times_mean_free_path_along_best_axis_1e-16_ohm_m2": 22.2, "resistivity_times_mean_free_path_along_worst_axis_1e-16_ohm_m2": 23.5}, "ground_state": {"method": "r²SCAN", "program": "dft", "energy_above_hull_meV_per_atom": 35, "magnetic_order": "none"}, "notes_on_the_results": {"notes": ["The plasma frequency is 2.76 eV in the ab plane and 2.74 along c, with a root mean square of 2.75. On their own k-mesh, these sums have 0.44 states per eV and atom at the Fermi level.", "The resistivity times λ is 22.2 × 10⁻¹⁶ Ω m² in the ab plane and 23.5 along c, with a harmonic mean of 22.6.", "The remaining notes are on the crystal's structure and ground state.", "The crystal's relaxation began in space group C2/m with 9 atoms in the primitive cell, and ended within 0.03 Å of the higher symmetry of space group P-3m1."]}, "run_times": {"this_property": ["r²SCAN single point with band energies, 8 runs (9 atoms, 324 k-points): from 8 s (bands at 148 k-points) to 24 s (bands at 1,521 k-points) on 16 vCPUs (AMD EPYC), summing to 2.1 min.", "BoltzTraP2, band interpolation and Boltzmann transport, 4 runs (9 atoms, 7 bands): from 3 s (148 irreducible k-points) to 44 s (3,042 irreducible k-points) on 4 vCPUs (Intel Xeon), summing to 55 s.", "Together these used 38 vCPU-minutes."]}}